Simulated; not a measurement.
{"formula": "BaAu10Sb", "space_group": "Pmmm", "property": "Bader charges", "method": {"name": "r²SCAN, with Bader's analysis of the density", "program": "our DFT code", "known_error": "In our tests on over 100 crystals, our DFT code's and VASP's mean charges of an element differed by 0.01 e in the median, and by about 0.3 e at most, in perchlorates, where our DFT code's match a calculation with all the electrons."}, "notes": ["Sites are numbered by element in the order of the structure's list, and are given only where an element's atoms differ by 0.05 e or more.", "A Bader charge is not an oxidation state: in a salt it's usually smaller, and in an alloy it also counts how the atoms share the space.", "Our own script averages the atoms' charges, and gives any maximum of the density on a bond between two like atoms of a non-metal or metalloid to those atoms.", "Electrons between the atoms, as in an electride, count as an atom's unless the density has a maximum there.", "The values leave out spin–orbit coupling."], "structure": {"cell": {"a": 4.63, "b": 5.664, "c": 9.775}, "sites": [["Ba", "1a", 0, 0, 0], ["Au", "1d", 0.5, 0, 0.5], ["Au", "1f", 0.5, 0.5, 0], ["Au", "2q", 0, 0, 0.3446], ["Au", "2r", 0, 0.5, 0.1925], ["Au", "4v", 0.5, 0.2457, 0.247], ["Sb", "1g", 0, 0.5, 0.5]], "relaxed_in": "r²SCAN", "starting_structure": "a calculated one from the Alexandria database"}, "values": {"mean_charges_e": {"Ba": 1.43, "Au": -0.18, "Sb": 0.42}, "charges_of_unlike_sites_e": {"Au1": -0.09, "Au2": -0.24, "Au3": -0.17, "Au4": -0.24, "Au5": -0.17}, "mean_basin_volumes_Å3": {"Ba": 24.6, "Au": 20.4, "Sb": 27.3}}, "ground_state": {"method": "r²SCAN", "program": "our DFT code", "energy_above_hull_meV_per_atom": 82, "magnetic_order": "none"}, "run_times": {"this_property": ["Our DFT code, r²SCAN single point with Bader charges (12 atoms, 360 k-points): 16 s on 16 vCPUs (Intel Xeon)."]}}